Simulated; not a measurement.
{"material": "amorphous SiO₂/largely crystalline HfO₂ with an oxide layer of 50% Mo and 50% Zr", "family": "dipole layers between amorphous silica and largely crystalline hafnia", "design": {"dopant": "Zr", "codopant": "Mo", "share": 50}, "added_cations_1e14_per_cm2": {"Mo": 3.63, "Zr": 3.63}, "method": "Learned potentials made this structure. NEP89 quenched the two films, and PET-MAD relaxed them, and then, with every mass set to 25 u, melted the middle of the stack at 5000 K, held it at 3200 K for 4.5 ps, cooled it to 1400 K in 9 ps and then to 100 K, and relaxed it. r²SCAN at 500 eV (PAW, Γ point, dipole correction) then relaxed it for up to 12 steps, towards 0.12 eV/Å. Atoms tagged 0 stayed where the potentials put them, and those tagged 2 moved as one body. The undoped stacks' and crystalline oxides' values were calculated beforehand in the DFT code, with the same PAW files. A threshold shift is the vacuum step of a blank, which is the same stack with a layer of HfO₂, less this stack's.", "check_against_measurements": "This method missed its check: for six elements, differences between mean shifts were 0.32 V off, where 0.25 was allowed and predicting no change gives 0.44. That supports a large change's direction, and not its size. The other quantities are unchecked. No measured shift was compared for Mo. No measured shift was compared for Zr.", "limits": "There is no silicon channel, gate metal or fixed charge, and the layer was put at the interface by hand. The potentials have no explicit long-range electrostatics. PET-MAD's energies favour large dipoles more than r²SCAN's do, so it probably exaggerates differences between layers. The slab's free faces can set its gap. The melt's height is fixed by an assumed volume for each oxide, which the added thickness mostly repeats.", "note": "This is one small glass. Its step scatters from glass to glass by 0.6 to 1.2 V, depending on the layer, so only the mean of many is a prediction. A state's shares are as the DFT code divides it among the atoms, and another division would give other shares.", "zero_of_the_shifts": "The blank only adds HfO₂ to HfO₂, which should shift nothing, yet its vacuum step lies 0.26 ± 0.05 V from that of the stack with no layer, for an unknown cause. So the zero of these shifts is unsure by about that much, and those from the blank were mostly more negative than the measured ones. This layer's mean shift is negative from the blank and positive from the stack with no layer, so the calculation doesn't show which way it moves a threshold.", "threshold_shift_of_all_cells_V": {"mean": -0.153, "standard_error": 0.071, "cells": 123, "mean_from_the_stack_with_no_layer": 0.115}, "r2SCAN": {"vacuum_step_hafnia_less_silica_eV": -1.461, "slab_gap_eV": 2.387, "highest_filled_state_shares": {"Si": 0.0, "O": 0.95, "Hf": 0.04, "Mo": 0.0, "Zr": 0.0}, "lowest_empty_state_shares": {"Si": 0.02, "O": 0.38, "Hf": 0.01, "Mo": 0.59, "Zr": 0.0}, "threshold_shift_V": -0.155, "largest_force_left_eV_per_angstrom": 0.106, "dopants": {"Mo": {"effective_coordination_number": 4.07, "oxygen_bond_angstrom": 1.799, "share_of_its_oxygens_on_Si": 0.18, "share_of_its_oxygens_on_Hf": 0.41}, "Zr": {"effective_coordination_number": 5.71, "oxygen_bond_angstrom": 2.109, "share_of_its_oxygens_on_Si": 0.1, "share_of_its_oxygens_on_Hf": 0.76}}, "Si_O_Si_bridges": 46, "oxygens_on_one_Si": 4, "O_O_bonds": 0}, "structure_from_the_learned_potentials": {"cell_angstrom": [10.5, 10.5, 30.0], "elements": "Si O Si O O O O O O Si O O O O Si Si O Si O Si O O O O Si O Si Si O O Si O O Si Si Si O O O Si O Si O O O Si Si Si Si O O O O O O O O O O O Si Si O O Si O O Si O O O O Hf O O O O O O O O O O O Hf Hf Hf O Hf O O O O O Hf Hf O O Hf O Hf O O O Hf O O O O Hf Hf O O Hf O O O O Hf Hf O O Hf Hf O O Hf O O Hf O O O Hf Hf O O O Hf O Hf O Hf O O O O O O O O Mo Zr Zr Zr Mo O O O O Zr Mo Mo O O O O O O O O O", "tags": "1110101011001010111000011000011000001001101011011110011011100010000111001111212221121112122211122121222212112221222121112112111221111221122122221111111111111111111111111111", "positions_angstrom": [[4.829, 9.88, 11.513], [10.493, 0.816, 10.242], [1.316, 7.44, 10.371], [9.895, 1.526, 6.225], [5.894, 3.23, 13.039], [2.95, 8.216, 5.503], [10.169, 2.66, 11.932], [3.954, 6.67, 8.928], [8.326, 3.841, 13.079], [10.262, 1.026, 11.834], [7.539, 0.433, 5.456], [5.524, 9.154, 5.428], [1.23, 7.098, 11.944], [8.316, 4.594, 7.868], [7.798, 9.617, 11.55], [4.426, 3.384, 8.751], [2.477, 0.409, 14.87], [7.204, 4.64, 9.106], [3.321, 1.908, 12.712], [0.412, 2.685, 6.768], [1.203, 8.597, 7.414], [1.874, 0.763, 8.392], [1.94, 2.366, 6.351], [7.414, 6.172, 9.679], [7.94, 6.425, 11.211], [10.326, 4.081, 6.203], [7.068, 9.426, 5.898], [8.041, 10.284, 8.498], [0.317, 2.795, 8.397], [4.947, 8.713, 10.377], [2.625, 0.498, 13.218], [9.375, 7.399, 7.448], [2.1, 6.208, 6.997], [9.219, 7.242, 5.831], [4.06, 9.236, 6.157], [2.875, 1.327, 7.202], [9.328, 5.496, 11.402], [3.12, 4.274, 8.422], [8.546, 5.795, 5.506], [6.968, 4.072, 12.173], [6.318, 9.913, 12.198], [1.636, 7.568, 6.224], [8.118, 8.005, 11.592], [5.764, 4.244, 8.397], [7.262, 3.732, 10.537], [3.588, 2.048, 11.09], [8.265, 1.59, 6.333], [3.943, 8.265, 9.185], [9.73, 4.183, 12.358], [4.472, 3.196, 10.38], [7.645, 10.103, 10.015], [0.289, 7.352, 5.298], [3.415, 0.221, 6.158], [2.173, 6.148, 15.079], [2.48, 8.497, 9.914], [9.588, 9.929, 8.162], [6.806, 5.711, 12.159], [4.393, 0.7, 10.664], [8.967, 0.079, 12.209], [7.849, 1.303, 7.912], [10.303, 8.498, 8.212], [2.657, 5.803, 8.472], [1.527, 6.025, 9.599], [7.112, 9.356, 7.53], [8.732, 4.411, 6.324], [4.313, 8.902, 7.708], [8.168, 8.371, 5.296], [1.028, 1.706, 9.385], [1.072, 0.494, 12.674], [10.451, 8.081, 9.774], [4.19, 2.051, 7.848], [7.878, 3.098, 5.832], [4.425, 8.292, 17.978], [5.958, 5.295, 15.146], [0.664, 5.672, 21.134], [7.385, 8.402, 20.541], [0.699, 4.28, 24.702], [2.503, 1.602, 19.221], [4.2, 4.281, 24.703], [0.7, 9.53, 24.703], [9.452, 1.871, 22.693], [4.148, 0.216, 21.073], [0.519, 4.766, 13.188], [7.7, 9.529, 24.702], [2.423, 10.141, 20.171], [2.444, 5.057, 17.553], [5.997, 6.7, 20.389], [4.202, 9.529, 24.703], [2.364, 6.606, 20.464], [5.951, 9.847, 22.883], [5.949, 1.874, 22.694], [9.452, 9.846, 22.882], [9.659, 9.946, 19.488], [4.676, 1.611, 16.325], [9.333, 4.78, 20.387], [2.45, 8.379, 24.274], [4.197, 7.089, 24.64], [10.036, 6.89, 14.434], [9.451, 3.13, 24.276], [8.552, 1.46, 18.455], [4.201, 5.714, 23.173], [7.703, 4.28, 24.704], [7.703, 7.088, 24.643], [4.202, 1.84, 24.65], [9.402, 8.406, 20.68], [2.45, 4.598, 22.884], [4.685, 8.382, 20.09], [5.964, 4.685, 19.486], [9.452, 4.594, 22.88], [5.951, 3.129, 24.276], [9.452, 8.378, 24.274], [7.706, 0.461, 21.118], [0.701, 7.088, 24.647], [4.202, 0.467, 23.177], [2.445, 7.125, 22.689], [4.195, 6.008, 21.107], [0.702, 1.839, 24.649], [2.153, 3.177, 16.991], [6.534, 1.307, 17.466], [9.378, 10.355, 17.384], [2.452, 1.877, 22.695], [6.654, 3.212, 16.644], [9.331, 1.505, 20.348], [2.451, 3.131, 24.278], [0.846, 0.728, 21.045], [1.356, 8.433, 20.501], [2.187, 2.897, 20.666], [5.952, 4.597, 22.885], [5.952, 7.122, 22.691], [5.974, 3.112, 20.742], [7.701, 5.786, 21.148], [0.103, 3.157, 20.264], [1.578, 8.492, 13.974], [7.702, 0.464, 23.176], [0.7, 5.716, 23.173], [8.078, 3.16, 20.725], [2.304, 4.62, 19.477], [7.701, 1.838, 24.645], [0.702, 0.466, 23.176], [4.304, 6.752, 13.359], [7.703, 5.713, 23.174], [9.454, 7.122, 22.691], [5.951, 8.379, 24.273], [2.452, 9.85, 22.886], [7.741, 0.269, 16.372], [9.893, 9.638, 15.326], [4.061, 3.228, 21.1], [5.925, 1.63, 19.445], [9.606, 6.832, 19.538], [8.063, 6.089, 16.431], [4.375, 5.007, 17.104], [4.312, 6.096, 14.906], [5.987, 10.072, 20.252], [2.691, 1.34, 17.154], [5.292, 3.239, 14.986], [1.13, 9.484, 15.395], [3.116, 9.878, 18.27], [3.64, 9.83, 12.658], [9.262, 8.254, 17.455], [2.941, 6.944, 18.54], [6.434, 5.096, 17.499], [9.338, 6.479, 17.583], [1.004, 6.511, 13.732], [0.802, 0.51, 16.938], [5.869, 9.883, 18.234], [4.372, 7.568, 16.028], [8.496, 4.944, 18.524], [1.519, 8.415, 16.644], [6.044, 6.989, 18.346], [0.42, 5.789, 17.191], [3.704, 4.279, 14.642], [2.113, 2.278, 10.445]]}, "structure_after_r2SCAN": {"cell_angstrom": [10.5, 10.5, 30.0], "elements": "Si O Si O O O O O O Si O O O O Si Si O Si O Si O O O O Si O Si Si O O Si O O Si Si Si O O O Si O Si O O O Si Si Si Si O O O O O O O O O O O Si Si O O Si O O Si O O O O Hf O O O O O O O O O O O Hf Hf Hf O Hf O O O O O Hf Hf O O Hf O Hf O O O Hf O O O O Hf Hf O O Hf O O O O Hf Hf O O Hf Hf O O Hf O O Hf O O O Hf Hf O O O Hf O Hf O Hf O O O O O O O O Mo Zr Zr Zr Mo O O O O Zr Mo Mo O O O O O O O O O", "tags": "1110101011001010111000011000011000001001101011011110011011100010000111001111212221121112122211122121222212112221222121112112111221111221122122221111111111111111111111111111", "positions_angstrom": [[4.79, 9.917, 11.502], [10.448, 0.861, 10.211], [1.298, 7.442, 10.314], [9.895, 1.526, 6.225], [5.704, 3.343, 12.867], [2.95, 8.216, 5.503], [10.072, 2.722, 11.903], [3.954, 6.67, 8.928], [8.183, 3.883, 13.04], [10.174, 1.094, 11.786], [7.539, 0.433, 5.456], [5.524, 9.154, 5.428], [1.171, 7.068, 11.867], [8.316, 4.594, 7.868], [7.741, 9.657, 11.538], [4.426, 3.384, 8.751], [2.293, 0.445, 14.766], [7.196, 4.671, 9.076], [3.286, 1.973, 12.726], [0.412, 2.685, 6.768], [1.203, 8.597, 7.414], [1.874, 0.763, 8.392], [1.94, 2.366, 6.351], [7.385, 6.217, 9.615], [7.876, 6.48, 11.155], [10.326, 4.081, 6.203], [7.068, 9.426, 5.898], [8.041, 10.284, 8.498], [0.317, 2.795, 8.397], [4.922, 8.767, 10.356], [2.548, 0.548, 13.154], [9.375, 7.399, 7.448], [2.1, 6.208, 6.997], [9.219, 7.242, 5.831], [4.06, 9.236, 6.157], [2.875, 1.327, 7.202], [9.249, 5.543, 11.383], [3.12, 4.274, 8.422], [8.546, 5.795, 5.506], [6.864, 4.142, 12.095], [6.268, 9.946, 12.198], [1.636, 7.568, 6.224], [8.071, 8.051, 11.55], [5.764, 4.244, 8.397], [7.248, 3.773, 10.495], [3.575, 2.102, 11.093], [8.265, 1.59, 6.333], [3.939, 8.267, 9.175], [9.598, 4.224, 12.35], [4.45, 3.244, 10.38], [7.599, 10.131, 10.002], [0.289, 7.352, 5.298], [3.415, 0.221, 6.158], [1.878, 6.409, 14.981], [2.467, 8.494, 9.891], [9.588, 9.929, 8.162], [6.715, 5.778, 12.065], [4.389, 0.763, 10.677], [8.906, 0.133, 12.167], [7.849, 1.303, 7.912], [10.303, 8.498, 8.212], [2.657, 5.803, 8.472], [1.5, 6.023, 9.565], [7.112, 9.356, 7.53], [8.732, 4.411, 6.324], [4.313, 8.902, 7.708], [8.168, 8.371, 5.296], [1.026, 1.713, 9.376], [0.997, 0.581, 12.614], [10.427, 8.092, 9.771], [4.19, 2.051, 7.848], [7.878, 3.098, 5.832], [3.99, 8.643, 17.46], [5.594, 5.632, 14.669], [0.148, 6.012, 20.599], [6.867, 8.741, 20.032], [0.167, 4.641, 24.168], [1.953, 1.947, 18.753], [3.668, 4.641, 24.168], [0.168, 9.89, 24.169], [8.92, 2.232, 22.159], [3.628, 0.552, 20.552], [0.32, 4.837, 13.251], [7.168, 9.889, 24.168], [1.893, 10.492, 19.675], [2.019, 5.38, 16.974], [5.481, 7.028, 19.862], [3.669, 9.89, 24.169], [1.859, 6.934, 19.894], [5.419, 10.207, 22.349], [5.417, 2.234, 22.159], [8.919, 10.206, 22.348], [9.125, 10.259, 18.947], [4.202, 1.949, 15.924], [8.823, 5.111, 19.889], [1.917, 8.739, 23.74], [3.665, 7.45, 24.106], [9.669, 7.091, 14.113], [8.919, 3.49, 23.741], [8.063, 1.794, 17.922], [3.669, 6.075, 22.638], [7.17, 4.64, 24.169], [7.171, 7.448, 24.109], [3.67, 2.2, 24.116], [8.86, 8.743, 20.165], [1.918, 4.959, 22.35], [4.209, 8.716, 19.569], [5.46, 5.017, 18.965], [8.919, 4.954, 22.346], [5.419, 3.489, 23.742], [8.919, 8.739, 23.74], [7.192, 0.809, 20.59], [0.168, 7.448, 24.113], [3.67, 0.828, 22.643], [1.913, 7.485, 22.155], [3.671, 6.357, 20.576], [0.169, 2.199, 24.115], [1.735, 3.495, 16.43], [6.086, 1.628, 16.974], [8.874, 10.654, 16.857], [1.92, 2.237, 22.161], [6.204, 3.522, 16.171], [8.821, 1.838, 19.821], [1.918, 3.491, 23.744], [0.27, 1.017, 20.531], [0.878, 8.755, 19.923], [1.684, 3.312, 20.134], [5.42, 4.957, 22.351], [5.419, 7.483, 22.157], [5.46, 3.445, 20.21], [7.184, 6.133, 20.621], [-0.421, 3.491, 19.741], [1.286, 8.624, 13.777], [7.17, 0.825, 22.642], [0.168, 6.076, 22.639], [7.562, 3.501, 20.214], [1.794, 4.97, 18.934], [7.168, 2.198, 24.111], [0.17, 0.827, 22.642], [3.997, 7.163, 12.866], [7.171, 6.074, 22.64], [8.922, 7.482, 22.157], [5.418, 8.74, 23.739], [1.92, 10.211, 22.352], [7.246, 0.551, 15.854], [9.485, 9.91, 14.846], [3.554, 3.594, 20.592], [5.409, 1.958, 18.931], [9.088, 7.179, 19.017], [7.621, 6.364, 15.914], [3.961, 5.18, 16.491], [4.004, 6.458, 14.393], [5.472, 10.409, 19.755], [2.22, 1.64, 16.709], [4.729, 3.548, 14.627], [0.696, 9.698, 15.091], [2.638, 10.214, 17.793], [3.565, 9.891, 12.611], [8.679, 8.567, 16.931], [2.55, 7.23, 17.991], [6.009, 5.411, 16.985], [8.862, 6.802, 17.083], [0.702, 6.652, 13.606], [0.31, 0.846, 16.441], [5.406, 10.209, 17.738], [3.999, 7.913, 15.543], [7.996, 5.28, 18.024], [0.84, 8.688, 16.433], [5.57, 7.305, 17.825], [-0.055, 6.07, 16.765], [3.322, 4.726, 13.925], [2.096, 2.283, 10.452]]}, "run_times": ["melt and quench of 2 cells with the learned potential PET-MAD, 64 runs (172 atoms): 2,144 to 6,633 s each on 4 vCPUs (AMD EPYC, Intel Xeon).", "r²SCAN relaxation, 127 runs (172 atoms): 118 to 975 s each on 16 vCPUs (AMD EPYC, Intel Xeon).", "HSE06 single point, 4 runs (172 atoms): 532 to 841 s each on 16 vCPUs (AMD EPYC)."]}